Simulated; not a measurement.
{"material": "amorphous SiO₂/largely crystalline HfO₂ with an oxide layer of 75% Sm and 25% Ga", "family": "dipole layers between amorphous silica and largely crystalline hafnia", "design": {"dopant": "Sm", "codopant": "Ga", "share": 25}, "added_cations_1e14_per_cm2": {"Ga": 1.81, "Sm": 5.44}, "method": "Learned potentials made this structure. NEP89 quenched the two films, and PET-MAD relaxed them, and then, with every mass set to 25 u, melted the middle of the stack at 5000 K, held it at 3200 K for 4.5 ps, cooled it to 1400 K in 9 ps and then to 100 K, and relaxed it. r²SCAN in our DFT code at 500 eV (PAW, Γ point, dipole correction) then relaxed it for up to 12 steps, towards 0.12 eV/Å. Atoms tagged 0 stayed where the potentials put them, and those tagged 2 moved as one body. The undoped stacks' and crystalline oxides' values were calculated beforehand in our DFT code, with the same PAW files. A threshold shift is the vacuum step of a blank, which is the same stack with a layer of HfO₂, less this stack's. The learned potential is poor for open 4f shells, so it melted Y in place of Sm, and only the DFT relaxation tells the two apart. There Sm is trivalent, with its 4f electrons held in the core, so their levels are left out of the gap.", "check_against_measurements": "This method missed its check: for six elements, differences between mean shifts were 0.32 V off, where 0.25 was allowed and predicting no change gives 0.44. That supports a large change's direction, and not its size. The other quantities are unchecked. No measured shift was compared for Ga. No measured shift was compared for Sm.", "limits": "There is no silicon channel, gate metal or fixed charge, and the layer was put at the interface by hand. The potentials have no explicit long-range electrostatics. PET-MAD's energies favour large dipoles more than r²SCAN's do, so it probably exaggerates differences between layers. The slab's free faces can set its gap. The melt's height is fixed by an assumed volume for each oxide, which the added thickness mostly repeats.", "note": "This is one small glass. Its step scatters from glass to glass by 0.6 to 1.2 V, depending on the layer, so only the mean of many is a prediction. A state's shares are as our DFT code divides it among the atoms, and another division would give other shares.", "caution": "Some of these results are doubtful; see the notes after them.", "zero_of_the_shifts": "The blank only adds HfO₂ to HfO₂, which should shift nothing, yet its vacuum step lies 0.26 ± 0.05 V from that of the stack with no layer, for an unknown cause. So the zero of these shifts is unsure by about that much, and those from the blank were mostly more negative than the measured ones.", "threshold_shift_of_all_cells_V": {"mean": -0.354, "standard_error": 0.072, "cells": 126, "mean_from_the_stack_with_no_layer": -0.102}, "r2SCAN": {"vacuum_step_hafnia_less_silica_eV": -0.598, "slab_gap_eV": 4.197, "highest_filled_state_shares": {"Si": 0.0, "O": 0.95, "Hf": 0.05, "Sm": 0.0, "Ga": 0.0}, "lowest_empty_state_shares": {"Si": 0.02, "O": 0.58, "Hf": 0.16, "Sm": 0.08, "Ga": 0.16}, "threshold_shift_V": -1.018, "largest_force_left_eV_per_angstrom": 0.075, "dopants": {"Ga": {"effective_coordination_number": 3.98, "oxygen_bond_angstrom": 1.876, "share_of_its_oxygens_on_Si": 0.0, "share_of_its_oxygens_on_Hf": 0.88}, "Sm": {"effective_coordination_number": 5.37, "oxygen_bond_angstrom": 2.323, "share_of_its_oxygens_on_Si": 0.39, "share_of_its_oxygens_on_Hf": 0.75}}, "Si_O_Si_bridges": 43, "oxygens_on_one_Si": 10, "O_O_bonds": 0}, "structure_from_the_learned_potentials": {"cell_angstrom": [10.5, 10.5, 29.0], "elements": "Si O Si O O O O O O Si O O O O Si Si O Si O Si O O O O Si O Si Si O O Si O O Si Si Si O O O Si O Si O O O Si Si Si Si O O O O O O O O O O O Si Si O O Si O O Si O O O O Hf O O O O O O O O O O O Hf Hf Hf O Hf O O O O O Hf Hf O O Hf O Hf O O O Hf O O O O Hf Hf O O Hf O O O O Hf Hf O O Hf Hf O O Hf O O Hf O O O Hf Hf O O O Hf O Hf O Hf O Sm Sm O O Sm Sm O O O O O Sm O O Ga Sm Ga O O O", "tags": "11101010110010101110000110000110000010011010110111100110111000100001110011112122211211121222111221212222121122212221211121121112211112211221222211111111111111111111", "positions_angstrom": [[6.528, 6.932, 10.987], [0.04, 0.95, 10.489], [3.805, 8.08, 11.682], [9.895, 1.526, 6.271], [6.809, 1.572, 11.924], [2.95, 8.216, 5.549], [2.625, 5.709, 17.685], [3.954, 6.67, 8.974], [0.304, 1.83, 13.128], [10.47, 0.6, 12.095], [7.539, 0.433, 5.502], [5.524, 9.154, 5.474], [2.336, 7.264, 11.619], [8.316, 4.594, 7.914], [7.421, 0.105, 11.622], [4.426, 3.384, 8.797], [3.718, 1.041, 12.182], [7.216, 4.447, 9.094], [2.042, 2.453, 10.559], [0.412, 2.685, 6.814], [1.203, 8.597, 7.46], [1.874, 0.763, 8.438], [1.94, 2.366, 6.398], [7.091, 5.662, 10.159], [9.143, 6.641, 12.886], [10.326, 4.081, 6.249], [7.068, 9.426, 5.944], [8.041, 10.284, 8.544], [0.317, 2.795, 8.443], [6.157, 7.927, 9.712], [3.846, 0.054, 13.476], [9.375, 7.399, 7.494], [2.1, 6.208, 7.043], [9.219, 7.242, 5.877], [4.06, 9.236, 6.203], [2.875, 1.327, 7.248], [0.915, 9.863, 12.506], [3.12, 4.274, 8.468], [8.546, 5.795, 5.552], [7.349, 3.105, 11.624], [6.596, 9.547, 12.456], [1.636, 7.568, 6.27], [7.773, 7.126, 12.069], [5.764, 4.244, 8.443], [7.457, 3.162, 10.013], [3.379, 2.5, 11.483], [8.265, 1.59, 6.379], [4.649, 8.134, 9.113], [0.927, 6.979, 10.711], [4.495, 2.977, 10.387], [7.603, 10.247, 10.063], [0.289, 7.352, 5.344], [3.415, 0.221, 6.204], [10.408, 6.349, 11.829], [3.874, 8.924, 10.313], [9.588, 9.929, 8.208], [6.376, 3.946, 12.579], [0.552, 2.927, 18.958], [8.914, 0.094, 12.321], [7.849, 1.303, 7.958], [10.303, 8.498, 8.258], [2.657, 5.803, 8.518], [1.471, 5.899, 9.634], [7.112, 9.356, 7.576], [8.732, 4.411, 6.37], [4.313, 8.902, 7.755], [8.168, 8.371, 5.342], [1.043, 1.743, 9.488], [3.862, 9.009, 12.985], [0.148, 8.104, 9.83], [4.19, 2.051, 7.894], [7.878, 3.098, 5.878], [1.089, 9.602, 18.236], [5.615, 1.28, 17.604], [0.607, 5.783, 19.957], [1.986, 7.454, 14.429], [0.713, 4.27, 23.656], [2.551, 0.672, 17.79], [4.214, 4.27, 23.657], [0.714, 9.519, 23.657], [9.466, 1.861, 21.647], [9.392, 5.357, 17.521], [4.194, 5.892, 20.041], [7.714, 9.518, 23.656], [9.542, 1.513, 19.432], [4.241, 4.351, 16.902], [6.023, 5.917, 19.248], [4.216, 9.519, 23.657], [2.404, 6.544, 19.452], [5.965, 9.836, 21.837], [5.963, 1.863, 21.647], [9.466, 9.836, 21.836], [8.056, 2.349, 14.795], [9.799, 10.325, 15.011], [4.194, 0.556, 16.541], [2.464, 8.368, 23.228], [4.211, 7.078, 23.594], [0.882, 4.317, 14.008], [9.465, 3.119, 23.229], [7.632, 0.978, 19.932], [4.215, 5.704, 22.127], [7.717, 4.269, 23.657], [7.717, 7.077, 23.597], [4.216, 1.829, 23.604], [9.399, 6.595, 19.211], [2.464, 4.588, 21.838], [2.568, 0.183, 14.534], [7.361, 7.362, 18.147], [9.466, 4.583, 21.834], [5.965, 3.118, 23.23], [9.466, 8.368, 23.228], [10.299, 8.256, 18.88], [0.715, 7.077, 23.601], [4.216, 0.457, 22.131], [2.459, 7.114, 21.643], [1.407, 8.999, 16.381], [0.716, 1.828, 23.603], [10.494, 2.715, 15.914], [9.556, 3.46, 13.869], [8.846, 1.076, 16.278], [2.466, 1.866, 21.649], [5.293, 6.106, 17.374], [0.858, 9.108, 14.393], [2.465, 3.12, 23.232], [3.515, 3.255, 18.5], [2.63, 8.292, 18.654], [2.468, 1.939, 19.423], [5.966, 4.586, 21.839], [5.966, 7.112, 21.645], [5.916, 2.012, 19.423], [7.444, 10.134, 16.287], [0.831, 0.503, 19.972], [6.056, 3.961, 18.912], [7.716, 0.454, 22.13], [0.714, 5.706, 22.127], [8.636, 2.522, 17.877], [4.23, 1.017, 20.019], [7.715, 1.827, 23.599], [0.716, 0.456, 22.13], [7.83, 5.69, 20.074], [7.717, 5.703, 22.128], [9.468, 7.111, 21.645], [5.965, 8.369, 23.227], [2.466, 9.84, 21.84], [5.834, 2.728, 14.268], [1.904, 2.447, 14.619], [3.236, 3.444, 12.796], [9.636, 7.92, 13.772], [2.474, 5.571, 13.457], [7.431, 5.716, 16.174], [4.751, 9.072, 16.708], [6.972, 7.606, 15.343], [8.891, 3.291, 12.061], [5.055, 0.513, 14.477], [9.915, 0.296, 17.848], [7.866, 9.232, 14.202], [8.796, 5.433, 13.949], [5.032, 6.955, 11.777], [10.132, 3.661, 17.508], [3.144, 7.42, 16.374], [6.556, 8.583, 16.901], [3.809, 2.532, 15.752], [3.527, 5.343, 15.277], [6.047, 4.114, 15.871]]}, "structure_after_r2SCAN": {"cell_angstrom": [10.5, 10.5, 29.0], "elements": "Si O Si O O O O O O Si O O O O Si Si O Si O Si O O O O Si O Si Si O O Si O O Si Si Si O O O Si O Si O O O Si Si Si Si O O O O O O O O O O O Si Si O O Si O O Si O O O O Hf O O O O O O O O O O O Hf Hf Hf O Hf O O O O O Hf Hf O O Hf O Hf O O O Hf O O O O Hf Hf O O Hf O O O O Hf Hf O O Hf Hf O O Hf O O Hf O O O Hf Hf O O O Hf O Hf O Hf O Sm Sm O O Sm Sm O O O O O Sm O O Ga Sm Ga O O O", "tags": "11101010110010101110000110000110000010011010110111100110111000100001110011112122211211121222111221212222121122212221211121121112211112211221222211111111111111111111", "positions_angstrom": [[6.528, 6.897, 10.956], [-0.011, 0.936, 10.433], [3.81, 8.049, 11.635], [9.895, 1.526, 6.271], [6.764, 1.627, 11.903], [2.95, 8.216, 5.549], [2.575, 5.586, 17.59], [3.954, 6.67, 8.974], [0.226, 1.773, 13.055], [10.397, 0.548, 12.029], [7.539, 0.433, 5.502], [5.524, 9.154, 5.474], [2.327, 7.287, 11.526], [8.316, 4.594, 7.914], [7.326, 0.146, 11.561], [4.426, 3.384, 8.797], [3.731, 0.87, 12.054], [7.219, 4.434, 9.076], [2.028, 2.412, 10.573], [0.412, 2.685, 6.814], [1.203, 8.597, 7.46], [1.874, 0.763, 8.438], [1.94, 2.366, 6.398], [7.153, 5.651, 10.136], [9.128, 6.619, 12.84], [10.326, 4.081, 6.249], [7.068, 9.426, 5.944], [8.041, 10.284, 8.544], [0.317, 2.795, 8.443], [6.176, 7.885, 9.672], [3.828, -0.04, 13.413], [9.375, 7.399, 7.494], [2.1, 6.208, 7.043], [9.219, 7.242, 5.877], [4.06, 9.236, 6.203], [2.875, 1.327, 7.248], [0.828, 9.797, 12.405], [3.12, 4.274, 8.468], [8.546, 5.795, 5.552], [7.339, 3.141, 11.551], [6.449, 9.584, 12.324], [1.636, 7.568, 6.27], [7.75, 7.146, 12.054], [5.764, 4.244, 8.443], [7.433, 3.118, 9.942], [3.398, 2.364, 11.448], [8.265, 1.59, 6.379], [4.667, 8.126, 9.098], [0.909, 6.98, 10.68], [4.49, 2.925, 10.367], [7.52, 10.27, 10.02], [0.289, 7.352, 5.344], [3.415, 0.221, 6.204], [10.385, 6.338, 11.779], [3.918, 8.931, 10.298], [9.588, 9.929, 8.208], [6.376, 4.059, 12.431], [0.505, 2.875, 18.864], [8.826, 0.081, 12.233], [7.849, 1.303, 7.958], [10.303, 8.498, 8.258], [2.657, 5.803, 8.518], [1.452, 5.89, 9.61], [7.112, 9.356, 7.576], [8.732, 4.411, 6.37], [4.313, 8.902, 7.755], [8.168, 8.371, 5.342], [1.026, 1.731, 9.482], [3.862, 8.898, 12.984], [0.13, 8.108, 9.817], [4.19, 2.051, 7.894], [7.878, 3.098, 5.878], [1.019, 9.556, 18.118], [5.624, 1.264, 17.524], [0.517, 5.748, 19.833], [1.927, 7.394, 14.304], [0.626, 4.21, 23.51], [2.486, 0.626, 17.648], [4.128, 4.211, 23.51], [0.627, 9.46, 23.511], [9.379, 1.801, 21.501], [9.396, 5.385, 17.469], [4.111, 5.84, 19.909], [7.627, 9.458, 23.51], [9.462, 1.466, 19.304], [4.264, 4.282, 16.897], [5.946, 5.948, 19.144], [4.129, 9.459, 23.51], [2.318, 6.472, 19.324], [5.878, 9.776, 21.691], [5.876, 1.803, 21.501], [9.379, 9.776, 21.69], [8.011, 2.316, 14.656], [9.759, 10.344, 14.917], [4.198, 0.52, 16.5], [2.377, 8.309, 23.081], [4.124, 7.019, 23.448], [0.863, 4.241, 13.855], [9.378, 3.059, 23.083], [7.541, 0.956, 19.793], [4.128, 5.644, 21.98], [7.63, 4.21, 23.511], [7.63, 7.018, 23.451], [4.129, 1.769, 23.458], [9.307, 6.616, 19.156], [2.377, 4.528, 21.692], [2.526, 0.09, 14.426], [7.323, 7.383, 18.12], [9.378, 4.523, 21.688], [5.878, 3.059, 23.084], [9.378, 8.308, 23.082], [10.192, 8.277, 18.791], [0.628, 7.017, 23.455], [4.129, 0.397, 21.985], [2.372, 7.055, 21.497], [1.313, 8.946, 16.277], [0.628, 1.768, 23.456], [10.389, 2.765, 15.853], [9.531, 3.409, 13.762], [8.778, 1.082, 16.173], [2.38, 1.806, 21.502], [5.224, 6.14, 17.266], [0.804, 9.051, 14.317], [2.378, 3.061, 23.085], [3.488, 3.165, 18.454], [2.539, 8.221, 18.538], [2.393, 1.857, 19.317], [5.879, 4.527, 21.692], [5.879, 7.052, 21.499], [5.821, 2.022, 19.318], [7.4, 10.132, 16.245], [0.757, 0.444, 19.841], [5.92, 3.992, 18.697], [7.629, 0.394, 21.983], [0.627, 5.646, 21.981], [8.568, 2.538, 17.797], [4.168, 0.933, 19.878], [7.628, 1.768, 23.453], [0.629, 0.396, 21.984], [7.745, 5.599, 19.934], [7.63, 5.643, 21.981], [9.381, 7.052, 21.499], [5.878, 8.309, 23.081], [2.379, 9.78, 21.693], [5.683, 2.749, 14.112], [1.841, 2.365, 14.678], [3.354, 3.246, 12.81], [9.598, 7.878, 13.75], [2.517, 5.486, 13.308], [7.453, 5.657, 16.086], [4.75, 9.066, 16.697], [6.876, 7.592, 15.302], [8.887, 3.327, 11.942], [5.017, 0.439, 14.423], [9.871, 0.296, 17.709], [7.76, 9.236, 14.112], [8.784, 5.395, 13.868], [5.016, 6.897, 11.711], [10.069, 3.678, 17.473], [3.158, 7.356, 16.269], [6.539, 8.574, 16.869], [3.818, 2.472, 15.749], [3.543, 5.21, 15.186], [6.023, 4.046, 15.828]]}, "notes_on_the_results": {"known_limit": "Where our DFT code holds a lanthanide's 4f shell in the core, it uses pslibrary's PAW files with an added f projector. That projector was set by agreement with VASP, so a repeat in VASP isn't wholly independent. "}, "run_times": ["melt and quench of 2 cells with the learned potential PET-MAD, 64 runs (164 atoms): 3,313 to 5,301 s each on 4 vCPUs (AMD EPYC, Intel Xeon).", "r²SCAN relaxation in our DFT code, 128 runs (164 atoms): 157 to 1,051 s each on 16 vCPUs (AMD EPYC, Intel Xeon).", "HSE06 single point in our DFT code, 4 runs (164 atoms): 526 to 1,251 s each on 16 vCPUs (AMD EPYC, Intel Xeon)."]}